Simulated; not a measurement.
{"formula": "Mo2CoNi6", "space_group": "C2/m", "property": "orbital make-up of the electronic states", "method": {"name": "r²SCAN, with Löwdin's projections of the states", "program": "our DFT code", "known_error": "In our tests on 61 crystals, our DFT code and VASP agreed within 0.05 eV on a centre and 1 point on a share nine times in ten, but another choice of orbitals often changes a share by 10 to 60% of itself, and typically moves a centre by 0.1 eV, or by 0.3 for an early metal's d and 0.7 for a metal's p."}, "notes": ["Our DFT code projects the states on free atoms' orbitals, made orthogonal by Löwdin's method, and our own script averages over energy, so counts and shares are approximate.", "A shell's centre is the mean energy of the middle 80% of its filled states, over all its element's atoms, and its marks are the means around their 10% and 90% points. Its count includes its share of the bonds, so a formally empty shell has one too.", "Energies are from the Fermi level, and states are counted down to −12 eV, or −17 for Mo 4d. A shell may have gaps between its marks, so its centre is a mean and needn't be a level. Weight in a distant band can pull a mark far out, and the centre too.", "Densities of states are of both spins, and are converged to about 5%, except beside narrow peaks and in dips. Those at the Fermi level are averaged over about 0.1 eV, so beside a steep edge they take in its tail.", "The rest of the states lies in shells that aren't named, such as most elements' outer s, or in no orbital, as between the atoms. Most metals' empty p shells aren't projected on, so their neighbours' counts and shares take in part of that weight.", "The remaining notes are on the crystal's structure and ground state.", "r²SCAN puts the magnetic metals Cr, Fe and Co too low in energy beside many of their compounds, so one that has been made can seem unstable, most of all where that element is among its competing phases.", "r²SCAN can give a metal moments that are too large, or that the real one lacks, and can choose the wrong order."], "caution": "The crystal's structure or ground state is in some doubt; see the notes after the results.", "structure": {"cell": {"a": 10.767, "b": 3.599, "c": 5.659, "beta": 108.78}, "sites": [["Mo", "4i", 0.4408, 0, 0.6733], ["Co", "2a", 0, 0, 0], ["Ni", "4i", 0.1103, 0, 0.6707], ["Ni", "4i", 0.2229, 0, 0.3316], ["Ni", "4i", 0.3322, 0, 0.001]], "relaxed_in": "r²SCAN", "starting_structure": "a calculated one from the Alexandria database"}, "values": {"filled_shells": {"Mo 4d": {"electrons_per_atom": 5.4, "centre_eV": -3.37, "lower_mark_eV": -5.3, "upper_mark_eV": -0.7}, "Co 3d": {"electrons_per_atom": 7.8, "centre_eV": -2.51, "lower_mark_eV": -4.6, "upper_mark_eV": -0.7}, "Ni 3d": {"electrons_per_atom": 8.8, "centre_eV": -2.2, "lower_mark_eV": -4.1, "upper_mark_eV": -0.7}}, "states_at_the_fermi_level_per_eV_per_atom": 0.99, "mean_states_per_eV_per_atom_in_ranges_from_the_fermi_level": {"−1.5 to 0 eV": 1.56, "−0.3 to 0 eV": 1.01, "0 to 0.3 eV": 0.95, "0 to 1.5 eV": 0.85}, "shares_at_the_fermi_level_percent": {"Ni 3d": 57, "Mo 4d": 25, "Co 3d": 9, "the rest": 8}, "states_at_the_fermi_level_per_eV_per_atom_of_its_element": {"Mo 4d": 1.12, "Co 3d": 0.82, "Ni 3d": 0.85}}, "ground_state": {"method": "r²SCAN", "program": "our DFT code", "energy_above_hull_meV_per_atom": 97, "magnetic_order": "antiferromagnetic", "kind_of_order_is_decided_in_this_method": false}, "notes_on_the_results": {"notes": ["Within 1.5 eV of the Fermi level the density of states, per eV and atom and averaged over about 0.1 eV, is highest (2.07) at −1.40 eV. Within 1.5 eV of the Fermi level it is lowest (0.59) at +0.90 eV.", "The remaining notes are on the crystal's structure and ground state.", "The magnetic order is undecided, since the lowest states are too close to rank with confidence."]}, "run_times": {"this_property": ["Our DFT code, r²SCAN single point with density of states (18 atoms, 280 k-points, 1,512-point k-mesh for the density of states, spin-polarised): 4.9 min on 16 vCPUs (AMD EPYC)."]}}